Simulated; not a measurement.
{"molecule": "SiMe2(OH)2", "what": "The cross section and rate for the ionisation of dihydroxydimethylsilane by electrons, with its polarisability, in the gas", "formula": "C2H8O2Si", "ligands": {"Me": "methyl", "OH": "hydroxo"}, "about": "Each species is calculated as one molecule in vacuum, in its lowest form found. Molecules are chosen to fill series, and some have never been made.", "series": ["The ions of MMe2(OH)2, in the gas", "The ions of Si(OH)2X2, in the gas", "The ions of SiMe2X2, in the gas", "The ions of SiMeₙ(OH)2, in the gas", "The ions of SiMe₄₋ₙ(OH)ₙ, in the gas", "The ions of SiMe2(OH)ₙ, in the gas"], "method": {"structure": "The lowest form found of the neutral, a singlet, from starts that the learned potential OrbMol-v2 proposed. It was relaxed in ωB97X-D3(BJ), in PySCF.", "cross_section": "The binary-encounter-Bethe (BEB) model of Kim and Rudd (Phys. Rev. A 50, 3954), a formula with no fitted constant, on the binding and kinetic energies of Hartree–Fock orbitals from PySCF 2.15.1. Those are in def2-TZVP. The level with the largest share (95%) of the orbital that ωB97X-D3(BJ)'s ion lacks is moved to ωB97M-V's vertical ionisation energy, as is any that lies above that, and the others keep Hartree–Fock's energies, which are often too deep. The rates depend strongly on those levels, so they're rougher than the peak. It's the total over all the ions that a collision gives, but leaves out excitation followed by autoionisation. Orbitals of like energies are listed together. Atoms beyond Ne have that basis uncontracted, and SBKJC core potentials, after Huo and Kim (Chem. Phys. Lett. 319, 576). Ionisation from those cores is left out.", "on_G₀W₀'s_levels": "The same sum, on ωB97X-D3(BJ)'s orbitals in that basis, with their binding energies from PySCF's G₀W₀ (density-fitted, by analytic continuation), and with no level moved. Each estimates a band of the photoelectron spectrum, without spin–orbit coupling, though beyond about 20 eV a real band often breaks up into satellites. Levels that DFT puts deeper than 40 eV only keep DFT's energies, and are marked so. A level's make-up is Löwdin's, in the free atoms' orbitals.", "dipole_and_polarisability": "ωB97M-V without its VV10 term, in PySCF, with all electrons in x2c-TZVPPall and diffuse functions. The polarisability is the electronic part alone, from the dipole in small static fields."}, "checks_against_measurements": ["On 13 measured peak cross sections of main-group molecules (etchants, CO2 and halides of Si, Ga, Ge and Sn), BEB on Hartree–Fock's levels is off by a mean of 1.54 Å² (20.6%), and it misses the limits that were set beforehand (20% in values, 50% in their differences, and 85% of those with the right sign). Its mean signed error is -9.8%, and its largest is 3.71 Å². Its differences between related molecules are 38% off, and 10 of the 11 that are clearly not zero have the right sign. On those 13, BEB on G₀W₀'s levels is off by 22.7%, and misses the limits too. On 7 more (alcohols, oxides of nitrogen and C2H2), which are too few to judge, the two are off by 12.5% and 20.6%, or 16.1% and 19.5% with a rough value for SiMe4.", "The rates, and the cross sections away from the peak, aren't checked.", "On 240 measured photoelectron bands up to 20 eV, of 50 small closed-shell molecules with no metal (matched in order), G₀W₀ is off by a mean of 0.24 eV (1.6%) and at most 1.0 eV, which passes the limit of 3% that was set beforehand. On 58 measured first bands of closed shells, many with heavy atoms, G₀W₀ is off by a mean of 0.15 eV (1.3%) and at most 0.5 eV, which passes the limit of 3% that was set beforehand. Radicals' aren't checked.", "On 16 measured polarisabilities (of hydrides, halides, three metallocenes and OsO4), ωB97M-V is off by a mean of 0.31 Å³ (3.6%), which passes the limit of 6% that was set beforehand, as do its trends. It had no case like this one, so this counts as unchecked."], "vertical_ionisation_energy_eV": {"ωB97M-V": 10.54, "PBE0-D3(BJ)": 10.26, "r²SCAN-D4": 9.99, "B2GP-PLYP-D3(BJ)": 10.59, "CCSD(T)": 10.78}, "Hartree–Fock_orbitals_[binding_eV,kinetic_eV,electrons]": [[11.7, 34.4, 2, "moved to the ionisation energy"], [13.1, 44.7, 2], [13.3, 60.0, 2], [14.3, 38.3, 2], [14.6, 34.7, 4], [14.9, 29.7, 2], [15.5, 29.2, 2], [15.7, 39.1, 2], [16.0, 51.7, 2], [19.0, 48.3, 2], [20.0, 42.4, 2], [25.2, 33.0, 2], [25.9, 30.9, 2], [36.2, 70.8, 4], [304.8, 435.9, 4], [559.1, 794.4, 4]], "BEB_cross_section_Å²": {"12 eV": 0.164, "15 eV": 0.75, "20 eV": 3.22, "30 eV": 7.17, "50 eV": 10.7, "70 eV": 11.7, "100 eV": 11.6, "200 eV": 9.51, "500 eV": 5.7, "1000 eV": 3.48}, "its_peak": {"eV": 82, "Å²": 11.8}, "BEB_rate_coefficient_for_Maxwellian_electrons_m³_per_s": {"kT = 2 eV": {"value": 1.3e-16, "with_the_methods'_highest_and_lowest_ionisation_energies": [1.2e-16, 1.7e-16]}, "kT = 3 eV": {"value": 1.4e-15, "with_the_methods'_highest_and_lowest_ionisation_energies": [1.3e-15, 1.6e-15]}, "kT = 5 eV": {"value": 1.1e-14, "with_the_methods'_highest_and_lowest_ionisation_energies": [1.1e-14, 1.2e-14]}, "kT = 10 eV": {"value": 6.9e-14, "with_the_methods'_highest_and_lowest_ionisation_energies": [6.8e-14, 7.1e-14]}}, "on_G₀W₀'s_levels": {"G₀W₀_levels_[binding_eV,kinetic_eV,electrons,make-up]": [[10.9, 40.0, 2, "55% C 2p, 25% O 2p"], [11.9, 60.7, 2, "88% O 2p"], [12.0, 52.7, 2, "71% O 2p, 21% C 2p"], [13.3, 45.3, 2, "51% O 2p, 25% C 2p"], [13.4, 40.6, 2, "46% O 2p, 31% C 2p"], [13.9, 35.9, 2, "42% C 2p, 29% H 1s"], [14.1, 29.3, 2, "53% C 2p, 35% H 1s"], [14.5, 42.4, 2, "45% O 2p, 28% C 2p"], [14.6, 30.5, 2, "45% C 2p, 25% H 1s"], [14.7, 27.4, 2, "53% C 2p, 26% H 1s"], [17.7, 48.9, 2, "68% O 2p"], [18.6, 42.0, 2, "59% O 2p"], [22.3, 33.8, 2, "51% C 2s, 36% H 1s"], [22.9, 31.5, 2, "49% C 2s, 33% H 1s"], [31.2, 71.1, 4, "72% O 2s"], [278.9, 435.5, 4, "99% C 1s", "DFT's"], [522.6, 793.8, 4, "100% O 1s", "DFT's"]], "BEB_cross_section_Å²": {"12 eV": 0.111, "15 eV": 1.13, "20 eV": 4.03, "30 eV": 8.38, "50 eV": 12.1, "70 eV": 13.1, "100 eV": 12.9, "200 eV": 10.5, "500 eV": 6.24, "1000 eV": 3.8}, "its_peak": {"eV": 79, "Å²": 13.2}, "BEB_rate_coefficient_for_Maxwellian_electrons_m³_per_s": {"kT = 2 eV": 1.6e-16, "kT = 3 eV": 1.7e-15, "kT = 5 eV": 1.4e-14, "kT = 10 eV": 8.2e-14}, "agreement": "Its first level, at 10.91 eV, is 3% above ωB97M-V's vertical ionisation energy. Its peak is 12% above that on Hartree–Fock's levels, and its rate at kT = 3 eV is 26% above theirs."}, "in_ωB97M-V": {"dipole_moment_D": 0.28, "mean_polarisability_Å³": 8.72}, "atoms_in_ωB97X-D3(BJ)_Å": "Si 0.000 0.000 0.000; C 0.241 -0.242 1.825; H -0.564 -0.864 2.250; H 1.203 -0.736 2.034; H 0.227 0.725 2.351; C 1.338 1.013 -0.794; H 1.405 2.010 -0.331; H 1.147 1.145 -1.871; H 2.316 0.517 -0.687; O -1.481 0.729 -0.134; H -1.779 0.952 -1.021; O 0.025 -1.440 -0.817; H -0.598 -2.115 -0.532", "run_times": ["ωB97X-D3(BJ) relaxations of a neutral species, with its vibrations, and its single points in four functionals and with spin–orbit coupling, and its ions at that structure, its Hartree–Fock orbitals and its dipole in small fields, in PySCF (13 atoms): 322 s on 4 vCPUs (Intel Xeon).", "ωB97X-D3(BJ) single points of a neutral and its cation, with the neutral's Hartree–Fock orbitals and G0W0 levels, in PySCF (13 atoms): 67 s on 4 vCPUs (AMD EPYC)."]}